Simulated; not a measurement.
{"formula": "VCo3", "space_group": "P6_3/mmc", "property": "cell", "units": {"volume": "Å³ per atom", "a": "Å", "c": "Å"}, "notes": ["A calculated cell leaves out zero-point and thermal expansion, unless its method names them.", "The starting structure is a calculated one from the Materials Project, with 24 atoms in the primitive cell.", "Each ground state has the lowest of a few collinear magnetic orders, which needn't be the real crystal's.", "A method without structure_from relaxed the crystal itself. Its time sums all of its runs on this crystal, with any search of magnetic orders. A method with structure_from starts from that ground state, whose runs its time leaves out, and so does one with relaxed_again_from, which then relaxes the crystal by its own method. Runs on elements and free atoms, which many crystals share, are mostly left out too. Machines differ, so like runs' times can differ severalfold. K-points are counted before symmetry."], "calculated": {"learned potentials": [{"method": "MACE-MPA-0 (a learned potential that was trained on PBE), at its own relaxed structure and not DFT's", "program": "UPET 0.3.1; MACE 0.3.16; ASE 3.30", "calculation": "a look by learned potentials", "values": {"volume": 10.96}, "vCPU_hours": 0.3, "longest_run": "The learned potentials MACE-MPA-0, PET-MAD, PET-OMat and PET-OMATPES, relaxation in each (8 atoms): 40 s on 4 vCPUs (AMD EPYC)", "time_is_shared_with": ["PET-OMATPES", "PET-OMat"]}, {"method": "PET-OMat (a learned potential that was trained on PBE), at its own relaxed structure and not DFT's", "program": "UPET 0.3.1; MACE 0.3.16; ASE 3.30", "calculation": "a look by learned potentials", "values": {"volume": 10.88}, "vCPU_hours": 0.3, "longest_run": "The learned potentials MACE-MPA-0, PET-MAD, PET-OMat and PET-OMATPES, relaxation in each (8 atoms): 40 s on 4 vCPUs (AMD EPYC)", "time_is_shared_with": ["PET-OMATPES", "MACE-MPA-0"]}, {"method": "PET-OMATPES (a learned potential that was trained on r²SCAN), at its own relaxed structure and not DFT's", "program": "UPET 0.3.1; MACE 0.3.16; ASE 3.30", "calculation": "a look by learned potentials", "values": {"volume": 10.52}, "vCPU_hours": 0.3, "longest_run": "The learned potentials MACE-MPA-0, PET-MAD, PET-OMat and PET-OMATPES, relaxation in each (8 atoms): 40 s on 4 vCPUs (AMD EPYC)", "time_is_shared_with": ["PET-OMat", "MACE-MPA-0"]}], "the local density approximation": [{"method": "LDA", "program": "our DFT code", "values": {"volume": 10.11, "a": 4.862, "c": 11.849}, "magnetic_order": "none", "vCPU_hours": 0.79, "longest_run": "Our DFT code, LDA single point (24 atoms, 147 k-points, spin-polarised, light settings): 35 s on 4 vCPUs (AMD EPYC)"}], "GGAs": [{"method": "AM05", "program": "VASP 6.6.1", "values": {"volume": 10.4, "a": 4.909, "c": 11.964}, "magnetic_order": "none"}, {"method": "BLYP", "program": "our DFT code", "values": {"volume": 11.26, "a": 5.041, "c": 12.281}, "magnetic_order": "none", "vCPU_hours": 1.0, "longest_run": "Our DFT code, BLYP single point (24 atoms, 147 k-points, spin-polarised, light settings): 59 s on 16 vCPUs (Intel Xeon)"}, {"method": "PBE", "program": "VASP 6.6.1", "values": {"volume": 10.83, "a": 4.976, "c": 12.127}, "magnetic_order": "none"}, {"method": "PBE", "program": "our DFT code", "values": {"volume": 10.83, "a": 4.975, "c": 12.127}, "magnetic_order": "none", "vCPU_hours": 1.7, "longest_run": "Our DFT code, PBE single point (48 atoms, 72 k-points, spin-polarised, light settings): 2.4 min on 16 vCPUs (AMD EPYC)"}, {"method": "PBEsol", "program": "our DFT code", "values": {"volume": 10.41, "a": 4.909, "c": 11.967}, "magnetic_order": "none", "vCPU_hours": 1.1, "longest_run": "Our DFT code, PBEsol single point (48 atoms, 72 k-points, spin-polarised, light settings): 55 s on 16 vCPUs (AMD EPYC)"}, {"method": "PBEsol", "program": "VASP 6.6.1", "values": {"volume": 10.41, "a": 4.91, "c": 11.967}, "magnetic_order": "none"}, {"method": "revPBE", "program": "our DFT code", "values": {"volume": 11.01, "a": 5.002, "c": 12.192}, "magnetic_order": "none, undecided", "vCPU_hours": 1.6, "longest_run": "Our DFT code, revPBE single point (48 atoms, 98 k-points, spin-polarised, light settings): 81 s on 16 vCPUs (AMD EPYC)"}, {"method": "RPBE", "program": "our DFT code", "values": {"volume": 11.31, "a": 5.048, "c": 12.298}, "magnetic_order": "ferrimagnetic, undecided", "vCPU_hours": 2.9, "longest_run": "Our DFT code, RPBE single point (48 atoms, 98 k-points, spin-polarised, light settings): 4.2 min on 16 vCPUs (AMD EPYC)"}], "GGAs with dispersion forces": [{"method": "BEEF-vdW", "program": "VASP 6.6.1", "values": {"volume": 11.19, "a": 5.031, "c": 12.257}, "magnetic_order": "ferrimagnetic, undecided"}, {"method": "optB86b-vdW", "program": "VASP 6.6.1", "values": {"volume": 10.58, "a": 4.937, "c": 12.031}, "magnetic_order": "none"}, {"method": "optB88-vdW", "program": "VASP 6.6.1", "values": {"volume": 10.75, "a": 4.963, "c": 12.093}, "magnetic_order": "none"}, {"method": "PBE+D3", "program": "our DFT code", "values": {"volume": 10.5, "a": 4.924, "c": 12.004}, "magnetic_order": "none", "vCPU_hours": 0.94, "longest_run": "Our DFT code, PBE+D3 single point (24 atoms, 147 k-points, spin-polarised, light settings): 54 s on 4 vCPUs (AMD EPYC)"}, {"method": "rev-vdW-DF2", "program": "VASP 6.6.1", "values": {"volume": 10.62, "a": 4.943, "c": 12.046}, "magnetic_order": "none"}, {"method": "revPBE+D3", "program": "our DFT code", "values": {"volume": 10.37, "a": 4.903, "c": 11.955}, "magnetic_order": "none", "vCPU_hours": 0.97, "longest_run": "Our DFT code, revPBE+D3 single point (48 atoms, 96 k-points, spin-polarised, light settings): 71 s on 16 vCPUs (AMD EPYC)"}, {"method": "rVV10", "program": "VASP 6.6.1", "values": {"volume": 11.0, "a": 5, "c": 12.191}, "magnetic_order": "none"}, {"method": "vdW-DF-cx", "program": "VASP 6.6.1", "values": {"volume": 10.46, "a": 4.917, "c": 11.985}, "magnetic_order": "none"}, {"method": "vdW-DF2", "program": "VASP 6.6.1", "values": {"volume": 11.53, "a": 5.081, "c": 12.378}, "magnetic_order": "none"}, {"method": "vdW-DF3-opt2", "program": "VASP 6.6.1", "values": {"volume": 10.58, "a": 4.936, "c": 12.03}, "magnetic_order": "none"}], "meta-GGAs": [{"method": "LAK", "program": "VASP 6.6.1", "values": {"volume": 12.26, "a": 5.128, "c": 12.925}, "magnetic_order": "antiferromagnetic, undecided"}, {"method": "OFR2", "program": "VASP 6.6.1", "values": {"volume": 10.44, "a": 4.914, "c": 11.979}, "magnetic_order": "none"}, {"method": "r²SCAN", "program": "our DFT code", "values": {"volume": 10.85, "a": 4.978, "c": 12.136}, "magnetic_order": "ferrimagnetic", "vCPU_hours": 186, "longest_run": "Our DFT code, r²SCAN single point (24 atoms, 147 k-points, spin-polarised, light settings): 27 min on 32 vCPUs (Intel Xeon)"}, {"method": "r²SCAN", "program": "VASP 6.6.1", "values": {"volume": 10.83, "a": 4.974, "c": 12.129}, "magnetic_order": "ferrimagnetic, undecided"}, {"method": "r²SCAN+D3", "program": "our DFT code", "values": {"volume": 10.68, "a": 4.951, "c": 12.072}, "magnetic_order": "ferrimagnetic", "vCPU_hours": 222, "longest_run": "Our DFT code, r²SCAN+D3 single point (24 atoms, 147 k-points, spin-polarised, light settings): 17 min on 32 vCPUs (Intel Xeon)"}, {"method": "r²SCAN+D4", "program": "our DFT code", "values": {"volume": 10.76, "a": 4.964, "c": 12.104}, "magnetic_order": "ferrimagnetic", "vCPU_hours": 202, "longest_run": "Our DFT code, r²SCAN+D4 single point (48 atoms, 98 k-points, spin-polarised, light settings): 39 min on 32 vCPUs (AMD EPYC)"}, {"method": "r²SCAN+rVV10", "program": "our DFT code", "values": {"volume": 10.74, "a": 4.961, "c": 12.097}, "magnetic_order": "ferrimagnetic", "vCPU_hours": 202, "longest_run": "Our DFT code, r²SCAN+rVV10 single point (48 atoms, 98 k-points, spin-polarised, light settings): 26 min on 32 vCPUs (AMD EPYC)"}], "hybrid functionals": [{"method": "B3LYP", "program": "our DFT code", "values": {"volume": 12.69, "a": 5.223, "c": 12.888}, "magnetic_order": "ferrimagnetic", "vCPU_hours": 382, "longest_run": "Our DFT code, B3LYP relaxation (24 atoms, 50 k-points, spin-polarised, 8 steps): 1.9 h on 32 vCPUs (AMD EPYC)"}, {"method": "HSE06", "program": "our DFT code", "values": {"volume": 12.67, "a": 5.248, "c": 12.747}, "magnetic_order": "ferrimagnetic", "vCPU_hours": 241, "longest_run": "Our DFT code, r²SCAN single point (24 atoms, 147 k-points, spin-polarised, light settings): 27 min on 32 vCPUs (Intel Xeon)"}, {"method": "HSEsol", "program": "our DFT code", "values": {"volume": 11.8, "a": 5.064, "c": 12.755}, "magnetic_order": "ferrimagnetic", "vCPU_hours": 236, "longest_run": "Our DFT code, r²SCAN single point (24 atoms, 147 k-points, spin-polarised, light settings): 27 min on 32 vCPUs (Intel Xeon)"}, {"method": "PBE0", "program": "our DFT code", "values": {"volume": 12.55, "a": 5.196, "c": 12.884}, "magnetic_order": "ferrimagnetic", "vCPU_hours": 321, "longest_run": "Our DFT code, PBE0 relaxation (24 atoms, 50 k-points, spin-polarised, 11 steps): 86 min on 32 vCPUs (AMD EPYC)"}, {"method": "r²SCAN0", "program": "our DFT code", "values": {"volume": 12.79, "a": 5.233, "c": 12.946}, "magnetic_order": "ferrimagnetic", "vCPU_hours": 282, "longest_run": "Our DFT code, r²SCAN0 relaxation (24 atoms, 50 k-points, spin-polarised, 9 steps): 51 min on 32 vCPUs (AMD EPYC)"}, {"method": "r²SCANh", "program": "our DFT code", "values": {"volume": 11.94, "a": 5.11, "c": 12.676}, "magnetic_order": "ferrimagnetic", "vCPU_hours": 240, "longest_run": "Our DFT code, r²SCANh relaxation (24 atoms, 50 k-points, spin-polarised, 11 steps): 57 min on 32 vCPUs (Intel Xeon)"}]}, "without_a_value": [{"methods": ["HSE06+D3 in our DFT code", "revTPSS in VASP"], "why": "It gave no result. The electrons did not reach self-consistency."}, {"methods": ["r²SCAN in ABINIT"], "why": "It gave no result. Our own script stopped ABINIT's run of band energies, because its log had been silent for 30 minutes. But ABINIT logs only the first k-point of such a run, so it was probably still working. That is listed as an error, though the stop was ours."}, {"methods": ["PBE+U in our DFT code"], "why": "Our set-up doesn't run it: PBE+U's Hubbard U and elements' energies were fitted to oxides, and don't hold in an alloy."}, {"methods": ["SCAN in VASP"], "why": "Our set-up doesn't run it."}, {"methods": ["MS2 in VASP", "r²SCAN-L in VASP"], "why": "It gave no result. It was stopped before it finished."}]}